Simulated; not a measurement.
{"material": "amorphous La₀.₇Zn₀.₃O₁.₁₆N₀.₁₃ on GaN", "family": "amorphous insulators on GaN and silicon carbide", "design": {"channel": "GaN", "host": "La", "guest": "Zn", "share": 0.3, "nitrogen": 0.1}, "what": "one cell of amorphous La₀.₇Zn₀.₃O₁.₁₆N₀.₁₃", "formula": "La30Zn13N6O49", "method": "Quenched from the melt with the learned potential PET-MAD, which also gave the vibrations, and relaxed with its cell in r²SCAN (our DFT code). The gap with vibrations is from one snapshot, so its difference from the gap at rest is noisy. A gap is at Γ. It passes over one filled level for every 20 anions, and up to as many empty ones that are spread over fewer than ten atoms. The optical permittivity is from r²SCAN in VASP.", "check_against_measurements": {"summary": "Barriers for holes were compared with 18 photoemission values from three groups, mostly of simple oxides on GaN. A change of insulator within one group's values was 0.63 eV off, against 1.03 eV for predicting no change, but among the metal oxides alone it was hardly better than predicting no change. Barriers for electrons failed the same check (1.6 eV off, no better than no change), and oxynitrides, the interface's own dipole and the other properties are unchecked.", "properties": {"barrier for holes": {"bar": "missed, with an error in a change of 0.63 eV, where 0.5 was allowed and predicting no change gives 1.03", "least_change_taken_as_resolved": "0.65 eV"}}, "failed": {"barrier for electrons": "an error in a change of 1.63 eV, against a bar of 0.50 and 1.60 for predicting no change"}}, "known_limit": "Against 12 measured cases on GaN and SiC, ten of this method's conduction edges were within about 0.8 eV, as often high as low. MgO's was about 3 eV too low, and that of an oxide of Al and Ti 1.5 eV too high. So a change in the barrier for electrons between insulators was no better than predicting none.", "caveats": ["By our own rule, a cell is partly crystallised if its cations' strongest Bragg peak is over half a perfect crystal's. Glassy ones have 0.15 to 0.4 of it, and some lie between.", "The hybrid's gaps of these glasses can miss those of real films by about 2 eV either way. Silica's is 9.9 eV against a measured 8.9 (Afanas'ev and Stesmans, 2000), and MgO's barriers on GaN are 2.3 eV for holes and 0.1 for electrons, against a measured 1.2 and 2.8 (Supardan and colleagues, 2019)."], "quench_ps": 13.8, "partly_crystallised": false, "density_g_cm3": 5.551, "optical_permittivity_zz": 4.1, "gap_ev": {"r2scan": 2.351, "hse06": 3.187, "dielectric_dependent_pbe0": 3.866, "dielectric_dependent_pbe0_with_vibrations": 3.721}, "cations": {"La": {"anions_around": 5.933, "median_bond_angstrom": 2.447}, "Zn": {"anions_around": 3.692, "median_bond_angstrom": 1.987}}, "largest_force_left_ev_angstrom": 0.041, "structure_from_learned_potential": {"lattice_angstrom": [[12.049, 0.0, 0.0], [0.0, 12.049, 0.0], [0.0, 0.0, 12.049]], "sites_fractional": [["La", 0.8584, 0.3634, 0.6515], ["O", 0.9983, 0.1583, 0.3506], ["N", 0.2343, 0.15, 0.465], ["Zn", 0.9611, 0.1629, 0.5139], ["La", 0.8177, 0.7496, 0.3346], ["La", 0.9046, 0.9978, 0.7809], ["La", 0.5233, 0.7353, 0.3713], ["La", 0.6274, 0.4152, 0.8367], ["O", 0.4905, 0.3548, 0.0439], ["O", 0.0296, 0.2945, 0.5945], ["O", 0.7322, 0.3436, 0.9967], ["La", 0.2863, 0.7706, 0.1937], ["O", 0.2939, 0.9305, 0.7841], ["Zn", 0.3502, 0.1628, 0.8178], ["O", 0.6338, 0.0042, 0.5292], ["La", 0.2211, 0.3249, 0.5588], ["La", 0.1624, 0.4137, 0.1404], ["O", 0.8281, 0.813, 0.7013], ["La", 0.9822, 0.8167, 0.5829], ["Zn", 0.1503, 0.2279, 0.3469], ["O", 0.0743, 0.05, 0.1311], ["O", 0.5408, 0.5632, 0.7067], ["Zn", 0.8873, 0.9752, 0.0673], ["O", 0.8607, 0.6571, 0.9907], ["Zn", 0.357, 0.2909, 0.9998], ["La", 0.6281, 0.499, 0.5173], ["Zn", 0.2093, 0.8084, 0.702], ["O", 0.2312, 0.6548, 0.7391], ["La", 0.7693, 0.68, 0.8393], ["La", 0.4956, 0.56, 0.0915], ["La", 0.1204, 0.2659, 0.8625], ["O", 0.4008, 0.6405, 0.947], ["Zn", 0.7866, 0.3036, 0.3904], ["O", 0.1138, 0.7902, 0.2702], ["La", 0.878, 0.48, 0.0597], ["La", 0.0435, 0.9623, 0.315], ["O", 0.7626, 0.2231, 0.2592], ["La", 0.975, 0.495, 0.3703], ["O", 0.0642, 0.5509, 0.0464], ["N", 0.2728, 0.1611, 0.9568], ["La", 0.5306, 0.9295, 0.1623], ["O", 0.9889, 0.0289, 0.5997], ["O", 0.3278, 0.98, 0.1571], ["O", 0.5827, 0.7919, 0.8068], ["O", 0.7957, 0.1843, 0.5076], ["Zn", 0.8386, 0.235, 0.9278], ["La", 0.9407, 0.2018, 0.1632], ["O", 0.8196, 0.206, 0.7714], ["O", 0.4832, 0.7396, 0.1713], ["N", 0.8015, 0.1064, 0.0336], ["Zn", 0.2327, 0.1046, 0.1057], ["Zn", 0.1575, 0.7184, 0.4231], ["La", 0.6487, 0.836, 0.621], ["O", 0.3742, 0.4505, 0.5338], ["La", 0.1486, 0.9471, 0.9282], ["La", 0.7307, 0.0406, 0.3739], ["O", 0.8853, 0.904, 0.4258], ["N", 0.1828, 0.8537, 0.5383], ["O", 0.2373, 0.4031, 0.9592], ["O", 0.2468, 0.2283, 0.2128], ["N", 0.3145, 0.6717, 0.4027], ["O", 0.1619, 0.3992, 0.3687], ["O", 0.0673, 0.0914, 0.826], ["O", 0.1808, 0.773, 0.0231], ["O", 0.3021, 0.5557, 0.1595], ["La", 0.1774, 0.0424, 0.6361], ["O", 0.6547, 0.3496, 0.6503], ["La", 0.627, 0.2201, 0.1138], ["La", 0.3718, 0.6229, 0.6169], ["O", 0.0693, 0.8724, 0.7551], ["La", 0.4786, 0.9508, 0.8427], ["N", 0.809, 0.4379, 0.4643], ["La", 0.2189, 0.6034, 0.9257], ["O", 0.2461, 0.2228, 0.7146], ["O", 0.5551, 0.099, 0.2579], ["O", 0.4061, 0.9006, 0.3482], ["La", 0.9963, 0.7401, 0.0946], ["O", 0.6857, 0.9976, 0.7831], ["O", 0.686, 0.6916, 0.4842], ["La", 0.6527, 0.1506, 0.6574], ["O", 0.6263, 0.5756, 0.9417], ["O", 0.9778, 0.3853, 0.2066], ["O", 0.6621, 0.8665, 0.2964], ["O", 0.0039, 0.6681, 0.4549], ["Zn", 0.331, 0.8434, 0.4794], ["O", 0.5574, 0.0369, 0.0034], ["O", 0.5354, 0.5359, 0.3363], ["La", 0.3456, 0.4916, 0.3471], ["O", 0.8993, 0.888, 0.1998], ["O", 0.7963, 0.4954, 0.7863], ["La", 0.3667, 0.0885, 0.3291], ["O", 0.8936, 0.6091, 0.2267], ["O", 0.4653, 0.7866, 0.5631], ["Zn", 0.7005, 0.0444, 0.9305], ["O", 0.9766, 0.3042, 0.9901], ["O", 0.9564, 0.8942, 0.9523], ["Zn", 0.5138, 0.6532, 0.8396], ["O", 0.4837, 0.122, 0.7551]]}, "structure_after_r2scan": {"lattice_angstrom": [[12.104, -0.027, -0.177], [-0.027, 12.14, 0.116], [-0.177, 0.116, 11.984]], "sites_fractional": [["La", 0.8597, 0.3608, 0.6584], ["O", 0.9958, 0.1598, 0.3567], ["N", 0.2396, 0.1533, 0.4649], ["Zn", 0.9598, 0.1641, 0.5198], ["La", 0.8149, 0.7543, 0.3292], ["La", 0.9099, 0.9941, 0.7824], ["La", 0.5208, 0.7346, 0.3715], ["La", 0.6258, 0.4138, 0.8429], ["O", 0.4945, 0.3537, 0.0321], ["O", 0.0319, 0.2892, 0.6105], ["O", 0.7364, 0.3369, 0.9983], ["La", 0.2828, 0.772, 0.1957], ["O", 0.3019, 0.9301, 0.7786], ["Zn", 0.354, 0.1589, 0.8258], ["O", 0.6299, 0.0105, 0.5325], ["La", 0.2209, 0.3232, 0.5603], ["La", 0.1541, 0.4107, 0.1327], ["O", 0.8311, 0.8129, 0.6985], ["La", 0.9829, 0.8175, 0.582], ["Zn", 0.1472, 0.2297, 0.3478], ["O", 0.0626, 0.0576, 0.1387], ["O", 0.5525, 0.5649, 0.709], ["Zn", 0.9119, 0.9869, 0.0689], ["O", 0.86, 0.6658, 0.9834], ["Zn", 0.3538, 0.2957, 0.9962], ["La", 0.6321, 0.5011, 0.52], ["Zn", 0.214, 0.8069, 0.6972], ["O", 0.231, 0.6522, 0.7318], ["La", 0.768, 0.6755, 0.8296], ["La", 0.4911, 0.5585, 0.0918], ["La", 0.1175, 0.2614, 0.855], ["O", 0.4009, 0.6298, 0.9375], ["Zn", 0.7852, 0.305, 0.395], ["O", 0.1132, 0.7948, 0.2693], ["La", 0.8743, 0.4842, 0.045], ["La", 0.0387, 0.9627, 0.3184], ["O", 0.7552, 0.2245, 0.2636], ["La", 0.9703, 0.4999, 0.3657], ["O", 0.0609, 0.5533, 0.04], ["N", 0.2695, 0.1636, 0.9581], ["La", 0.5212, 0.9309, 0.1633], ["O", 0.9915, 0.025, 0.5977], ["O", 0.3141, 0.9781, 0.1502], ["O", 0.5905, 0.7883, 0.8039], ["O", 0.7961, 0.1858, 0.5138], ["Zn", 0.8431, 0.2318, 0.9296], ["La", 0.9328, 0.21, 0.1695], ["O", 0.8276, 0.1995, 0.7731], ["O", 0.4795, 0.738, 0.1691], ["N", 0.8063, 0.1065, 0.0384], ["Zn", 0.2211, 0.1089, 0.1038], ["Zn", 0.1542, 0.7208, 0.423], ["La", 0.6505, 0.8383, 0.6161], ["O", 0.3705, 0.4505, 0.5395], ["La", 0.1628, 0.9431, 0.9244], ["La", 0.7255, 0.0441, 0.3772], ["O", 0.8773, 0.9068, 0.4262], ["N", 0.1815, 0.8563, 0.5329], ["O", 0.2335, 0.4048, 0.9539], ["O", 0.2378, 0.2282, 0.2122], ["N", 0.3102, 0.6708, 0.4052], ["O", 0.1556, 0.3992, 0.3674], ["O", 0.0748, 0.0854, 0.8211], ["O", 0.1831, 0.7696, 0.0213], ["O", 0.3003, 0.5516, 0.1562], ["La", 0.1797, 0.0424, 0.6337], ["O", 0.6578, 0.3486, 0.6576], ["La", 0.626, 0.2144, 0.1082], ["La", 0.3761, 0.6199, 0.621], ["O", 0.0766, 0.8662, 0.755], ["La", 0.4901, 0.9486, 0.8354], ["N", 0.8102, 0.4385, 0.4684], ["La", 0.2158, 0.6039, 0.9225], ["O", 0.2525, 0.2204, 0.7157], ["O", 0.5472, 0.0997, 0.256], ["O", 0.4007, 0.8993, 0.3444], ["La", 0.9957, 0.7431, 0.092], ["O", 0.6914, 0.9953, 0.7858], ["O", 0.6843, 0.6925, 0.4849], ["La", 0.6555, 0.1519, 0.6632], ["O", 0.6296, 0.572, 0.9489], ["O", 0.9688, 0.3933, 0.2025], ["O", 0.6555, 0.8705, 0.2985], ["O", 0.9998, 0.6723, 0.4514], ["Zn", 0.3285, 0.8391, 0.4773], ["O", 0.5644, 0.0291, 0.0028], ["O", 0.5285, 0.5385, 0.3454], ["La", 0.3382, 0.4938, 0.3501], ["O", 0.9009, 0.8847, 0.1984], ["O", 0.8054, 0.4876, 0.8013], ["La", 0.3602, 0.0876, 0.326], ["O", 0.8887, 0.6153, 0.2225], ["O", 0.4661, 0.7855, 0.5625], ["Zn", 0.7092, 0.0364, 0.9366], ["O", 0.9825, 0.3052, 0.9891], ["O", 0.9702, 0.9011, 0.9534], ["Zn", 0.5202, 0.6526, 0.8437], ["O", 0.4896, 0.1262, 0.7646]]}, "run_times": ["r²SCAN and HSE06 on the channel's crystal in our DFT code (4 atoms): 11 s on 16 vCPUs (Intel Xeon).", "melt, quench and vibrations of the glass with PET-MAD, 6 runs (98 atoms): 1,803 to 2,011 s each on 4 vCPUs (AMD EPYC).", "r²SCAN relaxation of the glass in our DFT code, 6 runs (98 atoms): 229 to 930 s each on 16 vCPUs (AMD EPYC, Intel Xeon).", "levels of the glass in our DFT code, once with HSE06 and twice with dielectric-dependent PBE0, 6 runs (98 atoms): 443 to 724 s each on 16 vCPUs (AMD EPYC, Intel Xeon).", "melt and quench of the insulator on the channel with PET-MAD, 10 runs (284 atoms): 761 to 2,189 s each on 16 vCPUs (AMD EPYC, Intel Xeon).", "r²SCAN relaxation of the stack in our DFT code, 10 runs (374 atoms): 537 to 1,206 s each on 16 vCPUs (AMD EPYC, Intel Xeon)."]}